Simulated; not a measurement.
{"formula": "AlCrTiO6", "space_group": "P4_2nm", "property": "magnetic moments under pressure", "method": {"name": "r²SCAN+U (U = 1 eV on Cr and 1.4 eV on Ti), from cells of slightly less and more volume with the shape and atoms relaxed, at 0 K", "program": "dft", "known_error": "In our tests of r²SCAN on three strongly magnetic metals, the net moment's fall with pressure was within 12% of the measured one in two of them, but three times too small in YFe₂, and in 29 crystals whose d ln m/d ln V was 1 or more, another meta-GGA found no magnetic order in half, and typically differed by a factor of two in the rest."}, "notes": ["The remaining notes are on the crystal's structure and ground state.", "r²SCAN+U can choose the wrong magnetic order, or give one to a crystal that really has none."], "caution": "Some of these results are doubtful; see the notes after them.", "values": {"log_moment_slope_with_log_volume": 2.65, "hydrostatic_bulk_modulus_GPa": 235}, "structure": {"cell": {"a": 4.441, "c": 8.698}, "sites": [["Al", "2a", 0, 0, 0], ["Cr", "2a", 0, 0, 0.3296], ["Ti", "2a", 0, 0, 0.6598], ["O", "4c", 0.1904, 0.1904, 0.17], ["O", "4c", 0.2004, 0.2004, 0.4987], ["O", "4c", 0.2077, 0.2077, 0.84]], "relaxed_in": "r²SCAN+U (U = 1 eV on Cr and 1.4 eV on Ti)", "starting_structure": "a calculated one from the Alexandria database"}, "ground_state": {"method": "r²SCAN+U", "program": "dft", "energy_above_hull_meV_per_atom": 99, "magnetic_order": "ferromagnetic", "kind_of_order_is_decided_in_this_method": false}, "notes_on_the_results": {"notes": ["With 2% less and more volume (steps of 0.02 in ln V), and the shape and atoms relaxed, in the same magnetic order, the pressure changes by +4.93 and −4.45 GPa, which is a bulk modulus of 235 GPa. Each 1% of volume changes a by 0.35% and c by 0.30%.", "The integral of the spin density's size, which is 0.22 μB per atom, changes by −4.90% when squeezed and by +5.71% when stretched, so d ln m/d ln V is 2.65. The net moment doesn't change.", "Its elastic constants didn't settle whether the structure is mechanically stable, and these results are for it with its symmetry kept.", "The remaining notes are on the crystal's structure and ground state.", "The magnetic order is undecided, since the lowest states are too close to rank with confidence.", "The crystal comes out as a metal with its U, which suits insulators: a U favours moments, and an order of charges or orbitals that would open a gap can be missed."]}, "run_times": {"this_property": ["r²SCAN+U relaxation in a fixed cell, 5 runs (18 atoms, 512 k-points, spin-polarised): from 33 s (2 steps) to 93 s (7 steps) on 16 vCPUs (AMD EPYC), summing to 5.0 min."]}}